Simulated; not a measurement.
{"formula": "LiBO2", "space_group": "I-42d", "property": "point defect", "of": {"defect": "C on O's site"}, "method": {"name": "r²SCAN supercell at one k-point, searched from several starting structures in PBEsol, relaxed in VASP, given its energies by single points in our DFT code, corrected for its size, and set against HSE06's band edges", "program": "VASP 6.6.1 for the supercells' structures, with our DFT code for their energies, our DFT code for the band edges and the permittivity, and pydefect 0.10.1 for the correction", "known_error": "Twenty-four acceptors' levels were 0.26 eV from measured ones on average, and mostly too deep; formation energies were 0.5 eV off for Schottky and Frenkel pairs, nearly all in halides, and a like calculation of neutral oxygen vacancies was 0.8 eV off. All those tests but the oxygen vacancies' had VASP's energies for the supercells, and not our DFT code's. The cells weren't relaxed again in our DFT code, which would usually change the energies only slightly."}, "notes": ["Charges from +4 to −2 were calculated, in a supercell of 128 atoms whose images lie 10.6 Å apart. There, at one mean-value k-point, away from Γ, VASP relaxed 22 defect structures with PBEsol, and then, with r²SCAN, the best at each charge that the defect held. A relaxation stops, often at its first step in the second functional, once it is predicted to gain under 4 meV more in the first or 8 meV in the second, and that gain is counted. One that runs out of steps may have up to 50 meV left. The size correction (after Kumagai and Oba) uses a static permittivity of 6.5 to 9.9 by axis.", "The remaining notes are on the crystal's structure and ground state.", "The measured crystal that matches it was made under high pressure, and may be only metastable at normal pressure.", "The gap in r²SCAN is typically 20 to 30% too narrow, by our tests."], "caution": "Some of these results are doubtful; see the notes after them.", "values": {"host_band_gap_eV": 9.21, "stable_charges": null, "transition_levels": [{"charges": "+4/+2", "above_valence_band_eV": 1.5, "below_conduction_band_eV": 7.71}, {"charges": "+2/+1", "above_valence_band_eV": 2.47, "below_conduction_band_eV": 6.74}, {"charges": "+1/0", "above_valence_band_eV": null, "below_conduction_band_eV": null}, {"charges": "0/-1", "above_valence_band_eV": null, "below_conduction_band_eV": null}, {"charges": "-1/-2", "above_valence_band_eV": 6.26, "below_conduction_band_eV": 2.95}], "formation_energy_with_fermi_level_at_valence_band_top_eV": {"+4": -4.46, "+3": -2.66, "+2": null, "+1": null, "0": null, "-1": 8.99, "-2": 15.25}, "formation_energy_with_fermi_level_in_mid_gap_eV": null, "growth_for_these_energies": {"favours_the_defect": "most", "chemical_potentials_from_elements_at_0_K_eV": {"C": 0.0, "O": -4.45}, "in_equilibrium_with": ["elemental C", "solid LiBC from the Materials Project"]}, "unpaired_electrons": {"+4": 0, "+2": null, "+1": null, "0": 0, "-1": 1, "-2": 0}}, "structure": {"cell": {"a": 4.177, "c": 6.535}, "sites": [["Li", "4a", 0, 0, 0], ["B", "4b", 0, 0, 0.5], ["O", "8d", 0.3412, 0.25, 0.125]], "relaxed_in": "r²SCAN", "starting_structure": "a measured one from the Crystallography Open Database"}, "ground_state": {"method": "r²SCAN", "program": "our DFT code", "energy_above_hull_meV_per_atom": 0, "magnetic_order": "none"}, "notes_on_the_results": {"notes": ["Aligned by the mean electrostatic potential, HSE06's valence-band top lies 0.90 eV below r²SCAN's, and its conduction-band bottom 0.20 eV above r²SCAN's, whose gap is 8.11 eV with the supercell's settings. Unless it is said below, a deep level stays put while those edges move, so its depth changes by that edge's shift.", "The formation energies and levels are from single points in our DFT code with r²SCAN, at the same k-point, on the structures that VASP relaxed: the perfect cell's and the defect's at charges of +4, +3, +2, +1, 0, −1 and −2. The elements' energies are our DFT code's too, as the chemical potentials are. The structures, the spins, the orbitals that decide which states count and the relaxation that follows a capture are VASP's. So are r²SCAN's own gap and band edges above.", "The level (+4/+2) takes more than one electron at once (negative U), and there the charge +3 lies 0.30 eV higher.", "At a charge of −2, it has 2 B at 1.48 Å and 2 Li at 1.95 Å, where O had 2 B at 1.48 Å and 2 Li at 1.95 Å. At a charge of −1, with one unpaired electron and 63% of the atoms' spin on one C, it has 2 B at 1.53 Å and 2 Li at 1.99 Å, where O had 2 B at 1.48 Å and 2 Li at 1.95 Å. At a charge of +1, with one unpaired electron and 64% of the atoms' spin on one C, it has 1 O at 1.47 Å and 2 B at 1.54 to 1.58 Å, where O had 2 B at 1.48 Å and 2 Li at 1.95 Å (of which 2 Li are now 2.15 to 2.20 Å away), and lies 0.3 Å off the site. At a charge of +2, it has 1 O at 1.32 Å and 2 B at 1.55 to 1.62 Å, where O had 2 B at 1.48 Å and 2 Li at 1.95 Å (of which 2 Li are now 2.39 to 2.43 Å away), and lies 0.4 Å off the site, and one O atom has moved 0.7 Å towards the defect's site. At a charge of +4, it has 2 O at 1.24 to 1.33 Å and 1 B at 1.55 Å, where O had 2 B at 1.48 Å and 2 Li at 1.95 Å (of which 2 Li are now 2.77 to 3.51 Å away and 1 B is now 2.37 Å away), and lies 1.4 Å off the site, and one O atom has moved 0.8 Å towards the defect's site.", "The closed shell at a charge of 0 came out unstable beside a stable open one, from whose structure it wasn't started. So a lower form or spin of it may have been missed, and its energy and levels aren't settled. That charge may be the lowest in mid-gap, so the energy there isn't settled.", "These numbers aren't settled, and are only for information. With the Fermi level at the valence-band top, the formation energy came out at 5.18 eV at a charge of 0.", "O₂ is taken as no richer than at 1000 K and 1 bar, and all else is at 0 K. With the Fermi level near enough to the valence-band top, or less than 1.59 eV below the conduction-band bottom, its energy is below zero, so it would form until it had pushed the Fermi level back.", "The size correction reaches 4.1 eV, so the energy at a charge of +4 and +3 is less sure. No charge more positive than +4 was calculated, though it may reach one, so a level may be missing, and the formation energy too high. Only the nearest neighbours are listed, so longer bonds may be left out. HSE06 often makes so wide a gap too narrow, by a few tenths of an eV or, in the widest, by over 2 eV, so levels may lie further from one edge or both than is given, and one just inside the true gap may be missed. The edges' error also passes into the formation energies of charged states, and of those with a shallow or localised carrier.", "With two or more holes, this defect may have a lower structure than the search found, since the atoms around it can then bond or move in more ways than were tried. So the values that this is likeliest to change aren't given, and the others are for the structures that were found."]}, "run_times": {"this_property": ["Our DFT code, r²SCAN single point (8 atoms, 144 k-points): 5 s on 4 vCPUs (AMD EPYC).", "Our DFT code, HSE06 single point with band energies (8 atoms, 5×5×5 k-mesh, bands at 3 k-points): 12 s on 16 vCPUs (AMD EPYC).", "Our DFT code, r²SCAN single point with band energies (8 atoms, 7×7×7 k-mesh, bands at 4 k-points): 5 s on 4 vCPUs (AMD EPYC).", "Our DFT code, r²SCAN DFPT Γ-point phonons, permittivity and Born charges with their ground state (8 atoms, 144 k-points, further k-points of its own for the field's response): 16 s on 4 vCPUs (AMD EPYC).", "pydefect, finite-size charge corrections, 26 runs: 2 to 3 s each on 4 vCPUs (AMD EPYC), summing to 59 s.", "Our DFT code, r²SCAN single point, 8 runs (128 atoms, 1 k-point): from 42 s to 1.8 min (spin-polarised, charged cell) on 4 vCPUs (Intel Xeon), summing to 8.7 min.", "Its runs, timed or not, include those on the perfect crystal, and any on an element, but not those behind its hull of competing phases."]}}